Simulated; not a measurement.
{"material": "amorphous SiO₂/largely crystalline HfO₂ with an oxide layer of 75% Dy and 25% Ti", "family": "dipole layers between amorphous silica and largely crystalline hafnia", "design": {"dopant": "Dy", "codopant": "Ti", "share": 25}, "added_cations_1e14_per_cm2": {"Dy": 5.44, "Ti": 1.81}, "method": "Learned potentials made this structure. NEP89 quenched the two films, and PET-MAD relaxed them, and then, with every mass set to 25 u, melted the middle of the stack at 5000 K, held it at 3200 K for 4.5 ps, cooled it to 1400 K in 9 ps and then to 100 K, and relaxed it. r²SCAN in our DFT code at 500 eV (PAW, Γ point, dipole correction) then relaxed it for up to 12 steps, towards 0.12 eV/Å. Atoms tagged 0 stayed where the potentials put them, and those tagged 2 moved as one body. The undoped stacks' and crystalline oxides' values were calculated beforehand in our DFT code, with the same PAW files. A threshold shift is the vacuum step of a blank, which is the same stack with a layer of HfO₂, less this stack's. The learned potential is poor for open 4f shells, so it melted Y in place of Dy, and only the DFT relaxation tells the two apart. There Dy is trivalent, with its 4f electrons held in the core, so their levels are left out of the gap.", "check_against_measurements": "This method missed its check: for six elements, differences between mean shifts were 0.32 V off, where 0.25 was allowed and predicting no change gives 0.44. That supports a large change's direction, and not its size. The other quantities are unchecked. Measured with Dy alone, in other stacks: about −0.25 V from a 1 nm cap, of which an unknown share reached the interface (Van Elshocht et al., Journal of Vacuum Science and Technology B 27, 209, 2009). Measured with Ti alone, in other stacks: about +0.25 V for 1 nm of its oxide (Maeng et al., Applied Physics Letters 96, 082905, 2010).", "limits": "There is no silicon channel, gate metal or fixed charge, and the layer was put at the interface by hand. The potentials have no explicit long-range electrostatics. PET-MAD's energies favour large dipoles more than r²SCAN's do, so it probably exaggerates differences between layers. The slab's free faces can set its gap. The melt's height is fixed by an assumed volume for each oxide, which the added thickness mostly repeats.", "note": "This is one small glass. Its step scatters from glass to glass by 0.6 to 1.2 V, depending on the layer, so only the mean of many is a prediction. A state's shares are as our DFT code divides it among the atoms, and another division would give other shares.", "caution": "Some of these results are doubtful; see the notes after them.", "zero_of_the_shifts": "The blank only adds HfO₂ to HfO₂, which should shift nothing, yet its vacuum step lies 0.26 ± 0.05 V from that of the stack with no layer, for an unknown cause. So the zero of these shifts is unsure by about that much, and those from the blank were mostly more negative than the measured ones. This layer's mean shift is negative from the blank and positive from the stack with no layer, so the calculation doesn't show which way it moves a threshold.", "threshold_shift_of_all_cells_V": {"mean": -0.188, "standard_error": 0.069, "cells": 127, "mean_from_the_stack_with_no_layer": 0.077}, "r2SCAN": {"vacuum_step_hafnia_less_silica_eV": -1.876, "slab_gap_eV": 3.556, "highest_filled_state_shares": {"O": 0.95, "Si": 0.03, "Hf": 0.0, "Dy": 0.02, "Ti": 0.0}, "lowest_empty_state_shares": {"O": 0.22, "Si": 0.0, "Hf": 0.02, "Dy": 0.02, "Ti": 0.73}, "threshold_shift_V": 0.61, "largest_force_left_eV_per_angstrom": 0.601, "dopants": {"Dy": {"effective_coordination_number": 4.7, "oxygen_bond_angstrom": 2.244, "share_of_its_oxygens_on_Si": 0.43, "share_of_its_oxygens_on_Hf": 0.61}, "Ti": {"effective_coordination_number": 4.32, "oxygen_bond_angstrom": 1.874, "share_of_its_oxygens_on_Si": 0.33, "share_of_its_oxygens_on_Hf": 0.67}}, "Si_O_Si_bridges": 41, "oxygens_on_one_Si": 14, "O_O_bonds": 0}, "structure_from_the_learned_potentials": {"cell_angstrom": [10.5, 10.5, 29.0], "elements": "O O Si O O O O O O Si Si O Si Si Si O O O Si O O O Si O O O Si Si O O Si O O O Si O Si O O Si O O O O O Si O Si O Si Si O O Si Si Si O O O O O Si O O O O Si Si O O O O Hf O O Hf Hf O O Hf O O O Hf O O O O O O O O O Hf O O O Hf Hf O O Hf O Hf O O Hf O Hf O Hf O O O Hf O Hf Hf O O O O O Hf Hf O Hf Hf Hf Hf O O O O O O Hf O O O O Hf O O O O Dy O O Dy O O O Dy O O O O Dy O Ti O Dy Ti Dy", "tags": "011110111000001011111011111000010110111000100010011000110110111011010101211221211111222112112222112221111222212121111222221121121111112211222222111111111111111111111", "positions_angstrom": [[4.499, 5.243, 8.063], [1.969, 2.733, 9.771], [6.368, 6.456, 11.629], [8.019, 8.746, 14.206], [3.517, 8.483, 17.226], [5.368, 9.921, 7.893], [0.446, 5.528, 15.518], [9.826, 0.278, 10.146], [10.334, 6.012, 10.548], [0.792, 3.009, 8.714], [7.914, 2.068, 6.439], [8.447, 5.785, 8.572], [2.76, 0.124, 5.699], [0.438, 2.083, 5.929], [8.955, 6.613, 9.902], [2.792, 8.955, 5.285], [2.969, 6.801, 9.934], [9.963, 9.144, 12.145], [0.537, 5.701, 11.973], [7.885, 6.477, 11.086], [1.186, 8.775, 10.215], [0.823, 3.657, 5.544], [2.716, 8.335, 10.451], [6.035, 1.004, 9.927], [9.224, 8.208, 9.663], [8.016, 1.97, 11.302], [0.099, 1.824, 13.696], [3.788, 9.513, 8.086], [1.086, 4.467, 7.995], [6.609, 2.054, 5.434], [2.963, 7.455, 6.116], [6.968, 10.091, 12.032], [4.731, 3.863, 5.809], [5.759, 1.786, 12.594], [4.177, 5.711, 9.625], [4.02, 1.155, 5.28], [2.648, 3.459, 11.079], [2.561, 5.643, 17.211], [3.246, 8.575, 11.99], [8.201, 5.135, 7.115], [9.337, 1.757, 5.686], [6.716, 5.608, 6.546], [10.417, 2.073, 12.107], [8.079, 3.522, 7.143], [2.84, 0.066, 7.318], [6.01, 0.874, 8.309], [5.465, 6.449, 10.274], [5.057, 2.26, 5.966], [9.622, 5.495, 6.345], [9.562, 1.756, 10.757], [6.643, 1.066, 11.441], [3.342, 8.028, 7.593], [1.396, 0.926, 5.238], [5.08, 5.308, 6.534], [1.002, 5.264, 17.018], [9.982, 4.668, 14.547], [7.493, 1.018, 7.63], [2.841, 9.325, 14.593], [3.552, 6.568, 14.378], [1.676, 6.366, 6.133], [3.859, 4.357, 10.446], [6.694, 9.08, 13.294], [9.915, 2.856, 9.61], [4.261, 6.503, 5.736], [3.586, 9.463, 9.675], [9.885, 5.19, 13.026], [0.707, 5.04, 6.482], [10.159, 9.218, 10.57], [0.707, 1.94, 7.511], [1.618, 4.54, 11.754], [5.08, 1.998, 7.579], [6.147, 5.144, 12.505], [9.031, 4.59, 22.222], [7.434, 5.702, 18.541], [3.753, 1.307, 15.586], [3.78, 2.003, 23.328], [7.28, 2.004, 23.33], [1.558, 1.895, 19.732], [5.529, 5.952, 23.703], [0.369, 0.204, 19.349], [2.181, 9.884, 20.126], [0.565, 3.782, 17.499], [7.067, 0.57, 17.161], [7.25, 3.754, 19.4], [0.276, 8.726, 21.946], [9.032, 3.148, 23.752], [3.779, 8.726, 21.943], [1.849, 4.733, 20.026], [5.562, 4.612, 20.145], [3.784, 6.004, 21.744], [5.057, 7.208, 19.543], [3.83, 0.284, 18.098], [7.274, 8.724, 21.945], [9.024, 9.838, 22.23], [7.278, 6.006, 21.744], [9.025, 0.704, 23.702], [6.032, 7.217, 15.904], [0.485, 7.029, 19.832], [5.527, 9.842, 22.233], [7.284, 3.475, 21.936], [2.029, 3.145, 23.746], [7.162, 7.227, 19.735], [8.452, 7.188, 16.485], [7.177, 8.953, 16.167], [9.129, 9.685, 16.47], [0.28, 6.006, 21.743], [5.532, 4.592, 22.221], [5.528, 0.707, 23.709], [0.276, 7.249, 23.332], [8.956, 10.144, 20.089], [3.778, 7.25, 23.332], [3.919, 3.391, 18.458], [9.024, 8.394, 23.757], [5.439, 9.906, 20.118], [0.354, 3.394, 19.44], [2.519, 7.213, 19.572], [7.155, 0.15, 19.264], [0.278, 2.002, 23.326], [2.027, 5.95, 23.699], [3.782, 3.474, 21.934], [2.028, 0.703, 23.699], [0.276, 0.755, 21.743], [5.058, 5.49, 17.434], [7.049, 5.414, 16.52], [7.274, 7.25, 23.334], [9.095, 4.236, 20.128], [4.078, 6.802, 16.261], [2.027, 9.837, 22.227], [2.67, 10.354, 16.469], [3.843, 5.372, 19.181], [6.202, 1.98, 19.342], [7.101, 8.748, 18.365], [9.062, 7.346, 20.172], [9.529, 1.815, 18.824], [3.785, 0.755, 21.745], [2.027, 8.393, 23.755], [3.778, 8.791, 19.279], [5.894, 3.921, 15.399], [7.275, 0.756, 21.746], [0.28, 3.475, 21.932], [5.525, 8.396, 23.761], [2.031, 4.589, 22.221], [9.028, 5.952, 23.701], [5.53, 3.15, 23.747], [3.06, 2.362, 12.156], [9.269, 1.139, 14.405], [9.161, 1.486, 16.682], [0.712, 8.245, 15.735], [0.935, 0.488, 17.306], [10.107, 9.473, 14.188], [0.291, 8.727, 18.658], [1.274, 0.761, 13.997], [0.214, 3.208, 14.54], [5.273, 2.425, 16.933], [1.185, 6.978, 12.765], [7.416, 3.446, 17.438], [8.44, 4.554, 15.053], [6.101, 7.753, 12.579], [6.843, 3.555, 13.524], [0.128, 6.276, 17.989], [2.624, 7.826, 13.543], [5.81, 9.707, 14.521], [3.754, 1.678, 19.749], [10.034, 8.068, 17.015], [3.651, 0.789, 13.446]]}, "structure_after_r2SCAN": {"cell_angstrom": [10.5, 10.5, 29.0], "elements": "O O Si O O O O O O Si Si O Si Si Si O O O Si O O O Si O O O Si Si O O Si O O O Si O Si O O Si O O O O O Si O Si O Si Si O O Si Si Si O O O O O Si O O O O Si Si O O O O Hf O O Hf Hf O O Hf O O O Hf O O O O O O O O O Hf O O O Hf Hf O O Hf O Hf O O Hf O Hf O Hf O O O Hf O Hf Hf O O O O O Hf Hf O Hf Hf Hf Hf O O O O O O Hf O O O O Hf O O O O Dy O O Dy O O O Dy O O O O Dy O Ti O Dy Ti Dy", "tags": "011110111000001011111011111000010110111000100010011000110110111011010101211221211111222112112222112221111222212121111222221121121111112211222222111111111111111111111", "positions_angstrom": [[4.499, 5.243, 8.063], [1.992, 2.696, 9.726], [6.519, 6.293, 11.496], [8.271, 8.132, 13.784], [3.932, 7.741, 16.867], [5.368, 9.921, 7.893], [0.84, 4.951, 15.132], [9.901, 0.255, 9.608], [10.364, 5.967, 10.415], [0.792, 3.009, 8.714], [7.914, 2.068, 6.439], [8.447, 5.785, 8.572], [2.76, 0.124, 5.699], [0.438, 2.083, 5.929], [9.029, 6.662, 9.786], [2.792, 8.955, 5.285], [3.06, 6.751, 9.955], [9.852, 9.268, 11.664], [0.567, 5.598, 11.816], [7.991, 6.749, 11.002], [1.243, 8.715, 9.92], [0.823, 3.657, 5.544], [2.723, 8.29, 10.397], [6.034, 0.904, 9.919], [9.333, 8.162, 9.272], [8.114, 1.642, 11.221], [0.316, 1.277, 13.313], [3.788, 9.513, 8.086], [1.086, 4.467, 7.995], [6.609, 2.054, 5.434], [2.963, 7.455, 6.116], [6.97, 9.729, 11.883], [4.731, 3.863, 5.809], [5.881, 1.461, 12.541], [4.233, 5.645, 9.622], [4.02, 1.155, 5.28], [2.723, 3.385, 11.021], [2.967, 4.938, 16.774], [3.02, 8.558, 11.976], [8.201, 5.135, 7.115], [9.337, 1.757, 5.686], [6.716, 5.608, 6.546], [10.579, 1.71, 11.78], [8.079, 3.522, 7.143], [2.84, 0.066, 7.318], [6.01, 0.874, 8.309], [5.588, 6.311, 10.181], [5.057, 2.26, 5.966], [9.622, 5.495, 6.345], [9.614, 1.574, 10.502], [6.727, 0.74, 11.372], [3.342, 8.028, 7.593], [1.396, 0.926, 5.238], [5.08, 5.308, 6.534], [1.41, 4.552, 16.603], [10.313, 4.102, 14.21], [7.493, 1.018, 7.63], [3.386, 8.923, 14.395], [3.643, 6.124, 14.064], [1.676, 6.366, 6.133], [3.949, 4.267, 10.415], [6.864, 8.673, 13.141], [9.89, 2.878, 9.567], [4.261, 6.503, 5.736], [3.642, 9.44, 9.691], [9.994, 4.831, 12.798], [0.707, 5.04, 6.482], [10.219, 9.226, 10.128], [0.707, 1.94, 7.511], [1.728, 4.515, 11.661], [5.08, 1.998, 7.579], [6.591, 4.852, 12.188], [9.418, 3.754, 21.759], [7.842, 4.977, 18.144], [3.976, 0.896, 15.25], [4.167, 1.167, 22.865], [7.667, 1.168, 22.867], [1.974, 1.13, 19.33], [5.916, 5.116, 23.24], [0.763, -0.539, 18.89], [2.525, 9.057, 19.674], [0.97, 3.057, 17.035], [7.564, -0.175, 16.852], [7.641, 3.007, 18.959], [0.663, 7.891, 21.483], [9.42, 2.312, 23.289], [4.166, 7.89, 21.48], [2.252, 3.943, 19.601], [5.935, 3.823, 19.695], [4.171, 5.168, 21.281], [5.46, 6.459, 19.161], [4.344, -0.421, 17.766], [7.661, 7.889, 21.482], [9.411, 9.003, 21.766], [7.665, 5.17, 21.281], [9.412, -0.132, 23.239], [6.441, 6.57, 15.578], [0.856, 6.318, 19.4], [5.914, 9.006, 21.769], [7.671, 2.64, 21.473], [2.416, 2.31, 23.283], [7.564, 6.498, 19.35], [8.946, 6.519, 16.05], [7.61, 8.337, 15.866], [9.604, 8.998, 15.984], [0.667, 5.171, 21.28], [5.919, 3.756, 21.758], [5.916, -0.129, 23.246], [0.664, 6.413, 22.869], [9.36, 9.383, 19.645], [4.165, 6.414, 22.869], [4.193, 2.71, 18.046], [9.411, 7.558, 23.294], [5.863, 9.097, 19.7], [0.774, 2.626, 18.979], [2.908, 6.444, 19.159], [7.552, -0.57, 18.888], [0.665, 1.167, 22.863], [2.415, 5.114, 23.236], [4.169, 2.638, 21.471], [2.415, -0.132, 23.236], [0.663, -0.081, 21.28], [5.445, 4.751, 17.049], [7.456, 4.83, 16.142], [7.662, 6.414, 22.87], [9.497, 3.457, 19.673], [4.486, 6.12, 15.857], [2.415, 9.002, 21.764], [3.163, 9.809, 16.183], [4.211, 4.677, 18.799], [6.596, 1.254, 18.986], [7.523, 7.997, 17.98], [9.454, 6.618, 19.819], [9.928, 1.086, 18.394], [4.173, -0.081, 21.282], [2.415, 7.557, 23.292], [4.179, 8.037, 18.891], [6.224, 3.539, 14.958], [7.662, -0.08, 21.283], [0.667, 2.64, 21.469], [5.912, 7.561, 23.298], [2.419, 3.754, 21.758], [9.415, 5.116, 23.238], [5.918, 2.314, 23.284], [3.124, 2.244, 12.06], [9.521, 0.599, 14.057], [9.352, 0.962, 16.277], [1.258, 7.704, 15.132], [1.401, -0.233, 16.955], [10.309, 8.863, 13.658], [0.639, 7.976, 18.161], [1.475, 0.17, 13.476], [0.554, 2.665, 14.119], [5.464, 2.081, 16.425], [1.036, 6.935, 12.612], [7.745, 2.681, 16.989], [8.819, 3.87, 14.803], [6.004, 7.436, 12.548], [7.234, 3.179, 13.12], [0.541, 5.544, 17.576], [2.652, 7.497, 13.572], [6.268, 9.261, 14.538], [4.206, 1.011, 19.354], [10.52, 7.417, 16.46], [3.656, 0.44, 13.083]]}, "notes_on_the_results": {"known_limit": "Where our DFT code holds a lanthanide's 4f shell in the core, it uses pslibrary's PAW files with an added f projector. That projector was set by agreement with VASP, so a repeat in VASP isn't wholly independent. "}, "run_times": ["melt and quench of 2 cells with the learned potential PET-MAD, 64 runs (165 atoms): 1,990 to 5,839 s each on 4 vCPUs (AMD EPYC, Intel Xeon).", "r²SCAN relaxation in our DFT code, 128 runs (165 atoms): 114 to 1,464 s each on 16 vCPUs (AMD EPYC, Intel Xeon).", "HSE06 single point in our DFT code, 4 runs (165 atoms): 517 to 882 s each on 16 vCPUs (AMD EPYC)."]}